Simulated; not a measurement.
{"formula": "V6MoRu5", "space_group": "Cmmm", "property": "electric field gradients and quadrupole couplings", "method": {"name": "r²SCAN", "program": "dft", "known_error": "In our tests on 74 crystals, none a known magnet or with a U, 83 quadrupole couplings lay typically 10% from the measured ones, but small ones can be far off, and in four salts with nearly degenerate d orbitals Fe's Mössbauer splittings were mostly 1.6 to 3 times too large."}, "notes": ["The gradients are for atoms at rest. Vzz is the tensor's principal value of largest size. A coupling is the size of eQVzz/h, for the isotope's tabulated quadrupole moment Q (Stone, IAEA, INDC(NDS)-0833, 2021). A site's number counts its element's sites in the structure's order.", "The gradients are those of the magnetic state, whose order, uneven filling of the orbitals or slight distortion can give a site a gradient or an asymmetry that the structure's symmetry forbids. Where it makes a site's atoms differ, the largest is given. An NQR line leaves out the hyperfine field of that order, which would split it.", "The remaining notes are on the crystal's structure and ground state.", "r²SCAN can give a metal moments that are too large, or that the real one lacks, and can choose the wrong order."], "caution": "Some of these results are doubtful; see the notes after them.", "values": {"sites": {"V1": {"Vzz_1e21_V_per_m2": -0.78, "asymmetry": 0.37, "Vzz_axis": "along a", "isotope": "51V", "quadrupole_coupling_size_MHz": 0.981, "highest_NQR_line_MHz": 0.207}, "V2": {"Vzz_1e21_V_per_m2": 0.35, "asymmetry": 0.56, "Vzz_axis": "along a", "isotope": "51V", "quadrupole_coupling_size_MHz": 0.438, "highest_NQR_line_MHz": 0.091}, "Mo": {"Vzz_1e21_V_per_m2": -1.33, "asymmetry": 0.18, "isotope": "95Mo", "quadrupole_coupling_size_MHz": 0.707, "highest_NQR_line_MHz": 0.211}, "Ru1": {"Vzz_1e21_V_per_m2": -6.27, "asymmetry": 0.03, "isotope": "101Ru", "quadrupole_coupling_size_MHz": 69.7, "highest_NQR_line_MHz": 20.9}, "Ru2": {"Vzz_1e21_V_per_m2": 3.29, "asymmetry": 0.02, "isotope": "101Ru", "quadrupole_coupling_size_MHz": 36.6, "highest_NQR_line_MHz": 11.0}, "Ru3": {"Vzz_1e21_V_per_m2": 0.89, "asymmetry": 0.11, "isotope": "101Ru", "quadrupole_coupling_size_MHz": 9.88, "highest_NQR_line_MHz": 2.96}}}, "structure": {"cell": {"a": 4.241, "b": 12.755, "c": 6.004}, "sites": [["V", "4k", 0, 0, 0.2483], ["V", "8n", 0, 0.3354, 0.2488], ["Mo", "2b", 0.5, 0, 0], ["Ru", "2c", 0.5, 0, 0.5], ["Ru", "4i", 0, 0.1696, 0], ["Ru", "4j", 0, 0.1682, 0.5]], "relaxed_in": "r²SCAN", "starting_structure": "a calculated one from the Alexandria database"}, "ground_state": {"method": "r²SCAN", "program": "dft", "energy_above_hull_meV_per_atom": 7, "magnetic_order": "ferromagnetic"}, "notes_on_the_results": {"notes": ["At V2, a coarser mesh of k-points changes the gradient by 10%.", "By Löwdin's projections, V1's d orbitals hold 3.82 electrons, and dxy + dx²−y² − (dxz + dyz)/2 − dz² is −0.09, with z along the axis of Vzz; V2's d orbitals hold 3.81 electrons, and dxy + dx²−y² − (dxz + dyz)/2 − dz² is +0.05, with z along the axis of Vzz. These counts move charge from anions to cations, so they compare only between sites with like neighbours, and to about 0.03 electron. A positive imbalance makes Vzz more positive, but uneven p orbitals, which aren't counted, often outweigh it.", "At Mo, Ru1, Ru2 and Ru3, a coarser mesh of k-points may change the gradient by up to a quarter, or by 0.04 × 10²¹ V/m² where it is small."]}, "run_times": {"this_property": ["r²SCAN single point with electric field gradients, 2 runs (12 atoms, spin-polarised): 40 s (540 k-points) and 74 s (1,152 k-points) on 16 vCPUs (AMD EPYC).", "r²SCAN single point (12 atoms, 576 k-points, spin-polarised): 73 s on 16 vCPUs (AMD EPYC).", "Together these used 50 vCPU-minutes."]}}